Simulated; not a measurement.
{"formula": "Sb2S3", "space_group": "Pnma", "property": "the band gap in LAK, TASK, mTASK or HLE17, semilocal stand-ins for a hybrid", "method": {"name": "a meta-GGA made for gaps, starting from the crystal as relaxed in r²SCAN+rVV10", "program": "VASP 6.6.1", "settings": {"functional": "LAK"}, "run_in": "LAK", "in_general": "Each meta-GGA is self-consistent on the ground state's structure and magnetic order, without spin–orbit coupling. In our tests against measured gaps, mean errors for s–p semiconductors and wide-gap insulators were: TASK +0.1 and −0.5 eV, mTASK +0.4 and +0.5, LAK −0.2 and −2.4, HLE17 −0.3 and −1.7, and r²SCAN −0.6 and −2.5. All were low for oxides with empty d shells, and TASK averaged −0.7 in oxides and fluorides. VASP gives the levels, and our own scripts find the band edges. Any check in GPAW calls Libxc through a wrapper of our own for LAK and HLE17, and makes some of its PAW files afresh."}, "values": {"band_gap_in_LAK_in_eV": 1.69, "excess_of_the_least_direct_gap_over_the_band_gap_in_LAK_in_eV": 0.11}, "structure": {"cell": {"a": 11.479, "b": 3.842, "c": 11.214}, "sites": [["Sb", "4c", 0.0289, 0.25, 0.1732], ["Sb", "4c", 0.3526, 0.25, 0.965], ["S", "4c", 0.0496, 0.25, 0.6223], ["S", "4c", 0.2046, 0.25, 0.3091], ["S", "4c", 0.376, 0.25, 0.5608]], "relaxed_in": "r²SCAN+rVV10", "starting_structure": "a measured one from the Crystallography Open Database"}, "notes_on_the_results": {"notes": ["Band gap in LAK, by VASP, on the structure that r²SCAN+rVV10 gave: 1.69 eV, indirect, from Γ to the zone-boundary point k = (0, 0, 0.5). At their nearest, the two edges' k-points lie 0.28 Å⁻¹ apart. The least direct gap is 1.80 eV, at Γ. Here k is in the reciprocal axes of the conventional cell.", "Band gap in r²SCAN+rVV10 itself, by our DFT code in the ground state: 1.47 eV, indirect, from Γ to the zone-boundary point k = (0, 0, 0.5)."]}, "run_times": {"this_calculation": ["VASP, LAK ground state and band-edge search (20 atoms, 20 k-points): 8.1 min on 16 vCPUs (AMD EPYC)."]}}